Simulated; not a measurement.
{"material": "ZrSi2", "structure_type": "C49", "space_group": "Cmcm (63)", "method": "Plane-wave PAW DFT, on a perfect, fully ordered crystal. r²SCAN, PBEsol and RPBE each relaxed it at 0 K within its space group, and searched its primitive cell for a lower electronic or magnetic state. Each keeps its own lattice. The main method is r²SCAN, whose lattice and moments any further method takes, with no such search. Spin–orbit coupling is left out unless it's named. Each film or square line is a flawless single crystal at 295 K, with the bulk's bands, and with walls that are assumed to scatter every electron diffusely. Grain boundaries, liners, surface states and confinement are left out, so the narrowest widths only show that model's limit. It's solved in the relaxation-time approximation, in which each state takes the transport time of the nearest patch of the Fermi surface in the bulk's full Boltzmann solution for scattering by phonons. A mean is over 192 evenly spread orientations, as for long grains in series.", "lab_check": "This model passed its lab check on elemental metals' films. With diffuse faces the main method differed from 16 measured rises in resistivity of thin single-crystal films, of 6 elemental metals and nearly all from one laboratory, by 39% on average (12 too low), where our limit for passing is 50%, and gave about half of the one magnet's. It differed from 12 less certain values by a factor of 1.5 on average. An earlier study of this model missed a stricter limit on more films. Lines are unchecked. No compound has a firm check.", "conventional_cell_by_method": {"r²SCAN": {"a_A": 3.688, "b_A": 14.8653, "c_A": 3.6664}, "PBEsol": {"a_A": 3.674, "b_A": 14.5726, "c_A": 3.6561}, "RPBE": {"a_A": 3.7237, "b_A": 14.9014, "c_A": 3.696}}, "primitive_cell_in_r²SCAN": {"vectors_A": [[1.844, -7.4326, 0.0], [1.844, 7.4326, 0.0], [0.0, 0.0, 3.6664]], "fractional_sites": [["Zr", 0.8941, 0.1059, 0.25], ["Zr", 0.1059, 0.8941, 0.75], ["Si", 0.4483, 0.5517, 0.75], ["Si", 0.5517, 0.4483, 0.25], ["Si", 0.2502, 0.7498, 0.25], ["Si", 0.7498, 0.2502, 0.75]]}, "largest_difference_from_a_fuller_solution_on_the_Cartesian_axes_at_5_to_20_nm_percent": {"r²SCAN": 1.1, "PBEsol": 1.1, "RPBE": 0.8, "r²SCAN with spin–orbit coupling": 1.0}, "widths_nm": [2, 3, 4, 5, 7, 10, 15, 20, 30, 50], "mean_resistivity_uohm_cm": {"r²SCAN": {"bulk": 20.0, "film": [79.0, 61.7, 52.4, 46.6, 39.5, 33.9, 29.3, 26.9, 24.5, 22.6], "line": [159.0, 113.0, 90.3, 76.4, 60.4, 48.1, 38.5, 33.7, 28.9, 25.1]}, "PBEsol": {"bulk": 18.5, "film": [77.2, 60.1, 50.9, 45.1, 38.1, 32.6, 28.0, 25.6, 23.1, 21.2], "line": [158.0, 112.0, 89.3, 75.4, 59.3, 47.0, 37.4, 32.5, 27.6, 23.8]}, "RPBE": {"bulk": 22.0, "film": [82.1, 64.4, 54.9, 48.9, 41.8, 36.0, 31.4, 28.9, 26.5, 24.6], "line": [161.0, 116.0, 92.8, 78.8, 62.6, 50.3, 40.6, 35.7, 30.9, 27.1]}, "r²SCAN with spin–orbit coupling": {"bulk": 20.2, "film": [79.3, 62.0, 52.7, 46.8, 39.7, 34.1, 29.5, 27.1, 24.7, 22.8], "line": [159.0, 114.0, 90.6, 76.7, 60.6, 48.4, 38.7, 33.9, 29.1, 25.3]}}, "least_and_most_of_the_orientations_tried_in_r²SCAN_uohm_cm": {"film": {"5 nm": [21.1, 76.6], "10 nm": [16.8, 56.5], "20 nm": [14.4, 45.3]}, "line": {"5 nm": [39.8, 122.0], "10 nm": [26.6, 77.9], "20 nm": [19.8, 55.3]}}, "by_top_face_in_r²SCAN_uohm_cm": {"(001), with the current along [100]": {"film": {"5 nm": 42.4, "10 nm": 29.5, "20 nm": 22.0}, "line": {"5 nm": 57.2, "10 nm": 35.9, "20 nm": 24.8}}, "(001), with the current at right angles to [100]": {"film": {"5 nm": 76.1, "10 nm": 56.5, "20 nm": 45.3}, "line": {"5 nm": 121.0, "10 nm": 77.4, "20 nm": 55.0}}, "(100), with the current along [001]": {"film": {"5 nm": 31.8, "10 nm": 22.6, "20 nm": 17.4}, "line": {"5 nm": 43.5, "10 nm": 27.9, "20 nm": 19.9}}, "(100), with the current at right angles to [001]": {"film": {"5 nm": 71.6, "10 nm": 53.7, "20 nm": 43.7}, "line": {"5 nm": 121.0, "10 nm": 77.4, "20 nm": 55.0}}, "(010), with the current along [001]": {"film": {"5 nm": 21.1, "10 nm": 16.8, "20 nm": 14.4}, "line": {"5 nm": 43.5, "10 nm": 27.9, "20 nm": 19.9}}, "(010), with the current at right angles to [001]": {"film": {"5 nm": 24.0, "10 nm": 19.3, "20 nm": 16.8}, "line": {"5 nm": 57.3, "10 nm": 35.9, "20 nm": 24.8}}, "(110), with the current along [001]": {"film": {"5 nm": 31.5, "10 nm": 22.4, "20 nm": 17.3}, "line": {"5 nm": 43.7, "10 nm": 28.1, "20 nm": 20.0}}, "(110), with the current at right angles to [001]": {"film": {"5 nm": 71.2, "10 nm": 52.9, "20 nm": 42.7}, "line": {"5 nm": 118.0, "10 nm": 75.6, "20 nm": 53.6}}, "(101), with the current along [10-1]": {"film": {"5 nm": 29.8, "10 nm": 21.8, "20 nm": 17.5}, "line": {"5 nm": 39.8, "10 nm": 26.6, "20 nm": 19.8}}, "(101), with the current at right angles to [10-1]": {"film": {"5 nm": 76.6, "10 nm": 55.9, "20 nm": 44.7}, "line": {"5 nm": 122.0, "10 nm": 77.9, "20 nm": 55.3}}, "(011), with the current along [100]": {"film": {"5 nm": 42.6, "10 nm": 29.4, "20 nm": 21.9}, "line": {"5 nm": 57.4, "10 nm": 36.1, "20 nm": 24.9}}, "(011), with the current at right angles to [100]": {"film": {"5 nm": 76.0, "10 nm": 55.3, "20 nm": 43.9}, "line": {"5 nm": 118.0, "10 nm": 75.1, "20 nm": 53.3}}, "(111), with the current along [10-1]": {"film": {"5 nm": 29.6, "10 nm": 21.7, "20 nm": 17.4}, "line": {"5 nm": 39.8, "10 nm": 26.7, "20 nm": 19.8}}, "(111), with the current at right angles to [10-1]": {"film": {"5 nm": 75.0, "10 nm": 55.0, "20 nm": 43.9}, "line": {"5 nm": 120.0, "10 nm": 76.7, "20 nm": 54.4}}}, "mean_resistivity_of_a_10_nm_line": {"range_across_methods_as_percent_of_their_mean": 6.7, "over_copper's_in_the_same_functional": {"r²SCAN": 5.93, "PBEsol": 5.86, "RPBE": 5.79, "r²SCAN with spin–orbit coupling": 5.96}}, "mean_resistivity_of_a_5_nm_line": {"range_across_methods_as_percent_of_their_mean": 4.4, "over_copper's_in_the_same_functional": {"r²SCAN": 5.27, "PBEsol": 5.25, "RPBE": 5.1, "r²SCAN with spin–orbit coupling": 5.29}}, "run_times": ["r²SCAN relaxation of the crystal, with a search for lower electronic states, in the DFT code (6 atoms): 172 s on 16 vCPUs (AMD EPYC).", "PBEsol relaxation of the crystal, with a search for lower electronic states, in the DFT code (6 atoms): 87 s on 32 vCPUs (AMD EPYC).", "RPBE relaxation of the crystal, with a search for lower electronic states, in the DFT code (6 atoms): 88 s on 32 vCPUs (AMD EPYC).", "r²SCAN phonons and phonon-limited resistivity, in the DFT code (6 atoms): 1,292 s on 32 vCPUs (AMD EPYC).", "PBEsol phonons and phonon-limited resistivity, in the DFT code (6 atoms): 728 s on 32 vCPUs (AMD EPYC).", "RPBE phonons and phonon-limited resistivity, in the DFT code (6 atoms): 654 s on 32 vCPUs (AMD EPYC).", "r²SCAN with spin–orbit coupling phonons and phonon-limited resistivity, in the DFT code (6 atoms): 9,648 s on 32 vCPUs (AMD EPYC)."]}